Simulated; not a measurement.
{"formula": "Pd5Sb", "space_group": "Cmmm", "property": "electric field gradients and quadrupole couplings", "method": {"name": "r²SCAN", "program": "our DFT code", "known_error": "In our tests on 74 crystals, 83 quadrupole couplings of various elements lay typically 10% from the measured ones, and within 25% four times in five, though small ones can be far off."}, "notes": ["The gradients are for atoms at rest. Vzz is the tensor's principal value of largest size. A coupling is the size of eQVzz/h, for the isotope's tabulated quadrupole moment Q (Stone, IAEA, INDC(NDS)-0833, 2021). A site's number counts its element's sites in the structure's order.", "Spin–orbit coupling is left out, which can move the gradients at and beside Sb. In our tests it moved some heavy elements' by next to nothing, and Bi's in Bi₂Se₃ by over half."], "caution": "Some of these results are doubtful; see the notes after them.", "structure": {"cell": {"a": 4.12, "b": 11.369, "c": 4.031}, "sites": [["Pd", "2a", 0, 0, 0], ["Pd", "4i", 0, 0.3348, 0], ["Pd", "4j", 0, 0.1662, 0.5], ["Sb", "2c", 0.5, 0, 0.5]], "relaxed_in": "r²SCAN", "starting_structure": "a calculated one from the Alexandria database"}, "values": {"sites": {"Pd1": {"Vzz_1e21_V_per_m2": -7.71, "asymmetry": 0.16, "isotope": "105Pd", "quadrupole_coupling_size_MHz": 123, "highest_NQR_line_MHz": 36.7}, "Pd2": {"Vzz_1e21_V_per_m2": -5.9, "asymmetry": 0.07, "isotope": "105Pd", "quadrupole_coupling_size_MHz": 94.1, "highest_NQR_line_MHz": 28.2}, "Pd3": {"Vzz_1e21_V_per_m2": -4.77, "asymmetry": 0.22, "isotope": "105Pd", "quadrupole_coupling_size_MHz": 76.1, "highest_NQR_line_MHz": 22.6}, "Sb": {"Vzz_1e21_V_per_m2": -3.9, "asymmetry": 0.91, "Vzz_axis": "along b", "isotope": "121Sb", "quadrupole_coupling_size_MHz": 51.2, "highest_NQR_line_MHz": 13.8}}}, "ground_state": {"method": "r²SCAN", "program": "our DFT code", "energy_above_hull_meV_per_atom": 23, "magnetic_order": "none"}, "notes_on_the_results": {"notes": ["By Löwdin's projections, Sb's p orbital along the axis of Vzz holds 1.05 electrons, and the two across it 1.02 each on average. These counts move charge from anions to cations, so they compare only between sites with like neighbours, and to about 0.03 electron. In our tests an imbalance of under 0.2 electron followed the gradient poorly.", "The gradient at Pd1, Pd2 and Pd3 is what is left of large parts that cancel. In our repeats of gradients over 0.3 × 10²¹ V/m² that passed our other checks, our DFT code's and VASP's sizes differed by over a quarter at 3 of 36 sites of Pd and 12 of 55 of Pt.", "At Pd1, Pd2 and Pd3, a coarser mesh of k-points may change the gradient by up to a quarter, or by 0.04 × 10²¹ V/m² where it is small.", "Where the asymmetry is near 1, Vzz's sign and axis say little.", "The remaining notes are on the crystal's structure and ground state.", "The crystal lies 23 meV per atom above another structure of this formula, one built by analogy with a form of Pd₅As, in space group C2/m."]}, "run_times": {"this_property": ["Our DFT code, r²SCAN single point with electric field gradients (6 atoms, 4,200 k-points): 12 s on 16 vCPUs (AMD EPYC).", "Our DFT code, r²SCAN single point with electric field gradients (6 atoms, 1,944 k-points): 61 s on 4 vCPUs (Intel Xeon).", "Our DFT code, r²SCAN single point (6 atoms, 864 k-points): 47 s on 4 vCPUs (Intel Xeon).", "Together these used 10 vCPU-minutes."]}}